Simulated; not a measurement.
{"what": "Modifying a surface, as before an etch: H replaced by Br, on Si₀.₅Ge₀.₅(100)-(2×1), with one H on each dimer atom", "coverage": "8 exchanges in the cell, which is 6.5 per nm², or 1 for each (1×1) cell of the unreconstructed face", "series": "The coverage changes, through 1, 2, 4, 6 and 8 in the cell.", "method": "Plane-wave PAW DFT in our DFT code, with a smooth cutoff centred on 570 eV, a Γ-centred 3×3 mesh, a dipole correction, and Gaussian smearing of 0.02 eV, extrapolated to zero. Slabs and gases were relaxed in r²SCAN+rVV10. RPBE, rev-vdW-DF2 and HSE06 are single points on the r²SCAN+rVV10 structures and lattice, and of those only rev-vdW-DF2 has dispersion. The cell keeps the untreated lattice, so a modified layer can be strained. Energies have no zero-point, thermal or spin–orbit terms, and none is a barrier. Each slab's energy had a search for lower electronic states, spin-polarised ones included (a lighter one in HSE06). Each gas is the lowest of a few shapes, in each functional's own lowest spin, which needn't be the measured ground state.", "starting_surface": "Ge₂₈H₂₄Si₂₈, over 122.5 Å². The slab was cut from the bulk crystal, with 7 atomic layers and an H-capped back. The lowest 2 layers and their H are held. The alloy is one random arrangement, with each layer half Ge and every dimer Si–Ge, whereas Ge gathers at a real face.", "search": "Basin hopping with short anneals, on the learned potentials PET-MAD-XS and PET-MAD-S (1.6), which have no spin, tried 7,490 structures, with the added atoms on the surface, in its bonds and beneath it. The surface's own atoms could move, but none was added or lost beyond the exchange, which fixes only the net composition. A structure didn't count if a molecule had come off (but for a hydride that hydrogen bonds hold), if two like added atoms had bonded, if one lay among the held atoms, or if it stood over 6 Å above the starting top. Nor did a plain overlayer beneath which Si and Ge had changed places, though in r²SCAN+rVV10 two such exchanges together lowered the bare face's mean reaction energies with H, F, Cl and Br by 1 to 14% (0.06 to 0.77 eV a cell). DFT calculated 16 of them and relaxed 2, with PET-MAD-S choosing the optimiser's steps. The lowest in this cell needn't be the real surface's form, nor one that it can reach.", "known_errors": "This kind's check against measurements passed for structures, and missed for energies and levels. In r²SCAN+rVV10, 25 bond lengths of adatoms on metals, Si and Ge were off by a mean 1.3% (0.03 Å), and the commonest site was right in all 30 layers, though for I on Ni(100) the lowest structure was a rebuilt one, and not the measured overlayer. It overbound H, O, Cl and I on metals by a mean 12% of the bond to the free atom (0.41 eV in 14 cases, against a mark of 8%), and by 28% in the four with a halogen. On those 14, rev-vdW-DF2 erred by 12% and RPBE by 5%. They take the lowest calculated coverage, which can be below the measured one. In r²SCAN+rVV10, eight changes of a work function, ionisation energy or electron affinity were off by a mean 38% (0.51 eV, against a mark of 25%), and 11 of 12 measured signs were right. The largest error was 87% (2.6 eV), for O on diamond, where the search found a rebuilt layer that the real surface needn't have. No binding energy was checked on a semiconductor. Against nine measured enthalpies of reactions among main-group gases, the bare electronic energies were off by a mean 2% (0.16 eV) in r²SCAN+rVV10, 8% in RPBE, 5% in rev-vdW-DF2 and 2% in HSE06. Against four of tungsten's fluorides, which also lack spin–orbit coupling, r²SCAN+rVV10 overbound by a mean 7% (0.9 eV). Removal energies haven't been checked against measurements, and aren't etch rates. They can jump by several eV between coverages, with how well the hole heals. Of about 1,600 whose remaining atoms another calculation also reached, a fifth were over 10% lower with the rest in its lowest known form. RPBE's removal energies can be far below the others'. In one test each on Si, TiN and HfO₂, relaxing the slabs in RPBE at its own volume raised them by 1, 5 and 19% (up to 0.65 eV), which closed under a fifth of that difference. A second search, twice as hard and from another seed, ended over 0.05 eV a cell above or below the first in 3 of 78 plain overlayers, and in 33 of 76 rebuilt layers. Those 33 differed by a median 3% of the mean reaction energy (0.04 eV), and four by over 10%. On the same structures and one k-point, VASP differed from our DFT code by a mean 0.7% in both 173 reaction energies (0.01 eV) and 100 removal energies (0.03 eV).", "lowest_structure_in_r²SCAN+rVV10": "The added atoms lie on the surface, and break none of its back bonds.", "reaction_energies_eV (negative is downhill)": [{"reaction": "H(surface) + HBr(g) → Br(surface) + H₂(g)", "mean_from_the_starting_surface": {"r²SCAN+rVV10": -0.83, "RPBE": -0.56, "rev-vdW-DF2": -0.83, "HSE06": -0.59}, "methods_on_its_sign": "they agree", "mean_from_6_to_8_in_the_cell": {"r²SCAN+rVV10": -0.7, "RPBE": -0.36, "rev-vdW-DF2": -0.71, "HSE06": -0.44}}, {"reaction": "H(surface) + 1/2 Br₂(g) → Br(surface) + 1/2 H₂(g)", "mean_from_the_starting_surface": {"r²SCAN+rVV10": -1.35, "RPBE": -1.03, "rev-vdW-DF2": -1.27, "HSE06": -1.14}, "methods_on_its_sign": "they agree"}], "taking_off_an_atom": {"about": "The energy to take one atom of the surface into the gas, alone or with ligands from within 5 Å. PET-MAD-S ranked up to 12 unlike atoms that have enough within that reach, mostly with only their own and the nearest others, and DFT relaxed what the easiest of those left behind. That had no further search, so each value is an upper bound on its reaction's energy in this cell. A lone atom was taken from a modified site. Bonds and moves are net changes, since a like atom can drop into the hole. Only these products were tried.", "from_this_surface": [{"leaves_as": "SiBr(g)", "its_unpaired_electrons_in_r²SCAN+rVV10": 1, "energy_eV": {"r²SCAN+rVV10": 5.53, "RPBE": 3.99, "rev-vdW-DF2": 4.81, "HSE06": 5.19}, "methods_on_the_sign": "they agree", "bonds_cut": {"Ge–Si": 3}, "its_ligands": "It had 1 of its 1 ligand already.", "atoms_tried": 5, "largest_move_of_the_rest_Å": 0.77, "with_the_rest_in_its_lowest_known_form": {"about": "Another calculation reached a lower structure of the remaining atoms, from another starting surface on the same held atoms. Getting there from this one may take several hops, which weren't calculated.", "energy_eV": {"r²SCAN+rVV10": 5.05, "RPBE": 4.01, "rev-vdW-DF2": 4.4, "HSE06": 4.86}}}, {"leaves_as": "GeBr(g)", "its_unpaired_electrons_in_r²SCAN+rVV10": 1, "energy_eV": {"r²SCAN+rVV10": 5.1, "RPBE": 3.58, "rev-vdW-DF2": 4.43, "HSE06": 4.78}, "methods_on_the_sign": "they agree", "bonds_cut": {"Ge–Ge": 2, "Ge–Si": 1}, "its_ligands": "It had 1 of its 1 ligand already.", "atoms_tried": 5, "largest_move_of_the_rest_Å": 0.94, "with_the_rest_in_its_lowest_known_form": {"about": "Another calculation reached a lower structure of the remaining atoms, from another starting surface on the same held atoms. Getting there from this one may take several hops, which weren't calculated.", "energy_eV": {"r²SCAN+rVV10": 4.72, "RPBE": 3.13, "rev-vdW-DF2": 4.01, "HSE06": 4.38}}}, {"leaves_as": "SiBr₄(g)", "its_unpaired_electrons_in_r²SCAN+rVV10": 0, "energy_eV": {"r²SCAN+rVV10": 4.16, "RPBE": 1.84, "rev-vdW-DF2": 3.31, "HSE06": 3.35}, "methods_on_the_sign": "they agree", "bonds_cut": {"Ge–Si": 3, "Ge–Br": 3}, "its_ligands": "It had 1 of its 4 ligands, and took 3 from other atoms.", "atoms_tried": 4, "largest_move_of_the_rest_Å": 0.58}, {"leaves_as": "GeBr₄(g)", "its_unpaired_electrons_in_r²SCAN+rVV10": 0, "energy_eV": {"r²SCAN+rVV10": 6.9, "RPBE": 4.57, "rev-vdW-DF2": 6.01, "HSE06": 6.04}, "methods_on_the_sign": "they agree", "bonds_cut": {"Ge–Ge": 2, "Ge–Si": 1, "Si–Br": 3}, "its_ligands": "It had 1 of its 4 ligands, and took 3 from other atoms.", "atoms_tried": 4, "largest_move_of_the_rest_Å": 0.7, "with_the_rest_in_its_lowest_known_form": {"about": "Another calculation reached a lower structure of the remaining atoms, from another starting surface on the same held atoms. Getting there from this one may take several hops, which weren't calculated.", "energy_eV": {"r²SCAN+rVV10": 5.58, "RPBE": 3.33, "rev-vdW-DF2": 4.77, "HSE06": 4.75}}}], "from_the_starting_surface": [{"leaves_as": "SiH(g)", "its_unpaired_electrons_in_r²SCAN+rVV10": 1, "energy_eV": {"r²SCAN+rVV10": 6.18, "RPBE": 5.19, "rev-vdW-DF2": 5.57, "HSE06": 5.98}, "methods_on_the_sign": "they agree", "bonds_cut": {"Ge–Si": 2, "Si–Si": 1, "Si–H": 1, "Ge–H": 1}, "net_bonds_gained_by_the_rest": {"Si–H": 1}, "its_ligands": "It had 1 of its 1 ligand, but by the net change it left 1 of those behind, and took 1 from other atoms.", "atoms_tried": 10, "largest_move_of_the_rest_Å": 1.93}, {"leaves_as": "GeH(g)", "its_unpaired_electrons_in_r²SCAN+rVV10": 1, "energy_eV": {"r²SCAN+rVV10": 5.93, "RPBE": 4.78, "rev-vdW-DF2": 5.34, "HSE06": 5.79}, "methods_on_the_sign": "they agree", "bonds_cut": {"Ge–Ge": 2, "Ge–Si": 1}, "its_ligands": "It had 1 of its 1 ligand already.", "atoms_tried": 10, "largest_move_of_the_rest_Å": 1.14, "with_the_rest_in_its_lowest_known_form": {"about": "Another calculation reached a lower structure of the remaining atoms, from another starting surface on the same held atoms. Getting there from this one may take several hops, which weren't calculated.", "energy_eV": {"r²SCAN+rVV10": 5.74, "RPBE": 4.57, "rev-vdW-DF2": 5.11, "HSE06": 5.59}}}]}, "the_modified_layer": {"about": "All in r²SCAN+rVV10, as means over each group. For the surface's own atoms, two numbers are the values before and after the modification. Bonds are judged by distance. A back bond joins two of the starting surface's atoms, other than H and terminal groups, and counts as broken once it's 25% longer or another atom has gone into it. ICOHP (more negative for a stronger covalent bond, and not a bond energy) and the bond order ICOBI come from our DFT code's own, still provisional projection, and compare only between bonds of the same elements. Bader's charges are left out where their basins are in doubt. Löwdin's depend on the projection, and show only trends.", "added_atoms": [{"atoms": "4 Br, bonded to 1 Ge", "height_over_those_Å": 2.2, "Bader_charge_e": -0.43, "Löwdin_charge_e": -0.16, "Br–Ge": {"length_Å": 2.314, "ICOHP_eV": -5.82, "ICOBI": 0.92}}, {"atoms": "4 Br, bonded to 1 Si", "height_over_those_Å": 2.07, "Bader_charge_e": -0.67, "Löwdin_charge_e": -0.11, "Br–Si": {"length_Å": 2.209, "ICOHP_eV": -6.7, "ICOBI": 0.97}}], "lowest_and_highest_added_atom_over_the_starting_top_Å": [0.52, 0.75], "mean_distance_to_the_nearest_like_added_atom_Å": {"Br": 3.85}, "the_surface's_atoms": [{"atoms": "4 Ge, bonded to 1 Br of the added atoms", "rise_Å": -0.02, "Bader_charge_e": [0.14, 0.26], "change_of_Löwdin_charge_e": 0.15, "back_bonds_an_atom": {"before": 3.0, "kept": 3.0}, "kept_back_bonds": {"to": "Ge, Si", "length_Å": [2.431, 2.439], "ICOHP_eV": [-5.16, -5.06], "ICOBI": [0.913, 0.852]}}, {"atoms": "4 Si, bonded to 1 Br of the added atoms", "rise_Å": 0.0, "Bader_charge_e": [0.86, 0.84], "change_of_Löwdin_charge_e": 0.14, "back_bonds_an_atom": {"before": 3.0, "kept": 3.0}, "kept_back_bonds": {"to": "Ge, Si", "length_Å": [2.398, 2.399], "ICOHP_eV": [-5.32, -5.25], "ICOBI": [0.924, 0.864]}}], "broken_back_bonds_in_the_cell": 0}, "levels_eV": {"about": "The edges are the highest filled and lowest empty levels on the mesh, from the vacuum over the top face. The whole slab's are often states of its untreated back, so the upper half's take only levels with a third or more of their weight above about the starting slab's middle, and can jump by 1 eV or more as a level crosses that share. They are a thin slab's, which may be surface states, and aren't the bulk's ionisation energy or electron affinity.", "edges": {"r²SCAN+rVV10": {"before": {"whole_slab": [-5.04, -3.58], "upper_half": [-5.04, -3.58]}, "after": {"whole_slab": [-5.97, -4.71], "upper_half": [-5.97, -4.71]}}, "HSE06": {"before": {"whole_slab": [-5.24, -3.4], "upper_half": [-5.24, -3.4]}, "after": {"whole_slab": [-6.25, -4.59], "upper_half": [-6.25, -4.59]}}}, "rise_of_the_vacuum_level_over_the_held_atoms'_potential": {"r²SCAN+rVV10": 1.07, "RPBE": 0.96, "rev-vdW-DF2": 0.97, "HSE06": 1.13}}, "other_structures": {"others_that_r²SCAN+rVV10_relaxed_to_within_0.01_to_0.2_eV_a_cell": 0, "some_with_other_sites_or_bonds (which needn't be the next lowest)": [{"r²SCAN+rVV10_energy_above_this_one_eV_a_cell": 0.45, "added_atoms": "4 Br bonded to 1 Ge; 4 Br bonded to 1 Si. Broken bonds of the surface's own: 2. New ones: 2."}]}, "structure": {"about": "Relaxed in r²SCAN+rVV10, in Cartesian Å, and without its 54 deepest atoms.", "cell": [[11.067, 0.0, 0.0], [0.0, 11.067, 0.0], [0.0, 0.0, 30.0]], "added": ["Br 8.24 2.85 13.35", "Br 2.72 8.39 13.31", "Br 2.75 2.71 13.31", "Br 8.30 8.31 13.29", "Br 0.02 5.49 13.21", "Br 5.56 10.98 13.19", "Br 5.47 5.67 13.17", "Br 10.98 0.12 13.13"], "others": ["Ge 7.75 3.33 11.14", "Si 10.56 6.03 11.14", "Si 5.02 0.45 11.12", "Ge 3.28 2.18 11.12", "Si 6.03 5.09 11.11", "Ge 2.24 8.88 11.10", "Ge 8.82 7.77 11.10", "Si 0.48 10.61 11.07", "Ge 4.22 4.09 9.92", "Ge 6.83 1.42 9.92", "Ge 1.30 6.97 9.91", "Si 9.77 9.62 9.90", "Ge 9.65 4.23 9.87", "Si 4.10 9.77 9.86", "Si 6.97 6.85 9.86", "Si 1.44 1.30 9.83", "Si 5.54 8.31 8.64", "Ge 8.34 11.06 8.62"]}, "run_times": ["r²SCAN+rVV10 relaxation of the starting surface in our DFT code, with other functionals' single points (80 atoms): 508 s on 16 vCPUs (AMD EPYC).", "r²SCAN+rVV10 relaxations of a gas in our DFT code, with other functionals' single points, 9 runs (2 to 5 atoms): 29 to 864 s each on 8 vCPUs (AMD EPYC, Intel Xeon).", "relaxations with the treatment undone, on the learned potential PET-MAD-S (1.6): 69 s on 16 vCPUs (AMD EPYC).", "r²SCAN+rVV10 relaxations of the surfaces that products leave behind, in our DFT code, with other functionals' single points, 2 runs (78 atoms): 1,415 to 5,459 s each on 16 vCPUs (AMD EPYC).", "HSE06 single points in our DFT code, from r²SCAN+rVV10's states (80 atoms): 94 s on one H200.", "HSE06 single points in our DFT code, from r²SCAN+rVV10's states, 2 runs (78 to 80 atoms): 52 to 146 s each on one H100.", "basin hopping on the learned potentials PET-MAD-XS and PET-MAD-S (1.6), 2 runs (80 atoms): 1,477 to 1,525 s each on 16 vCPUs (AMD EPYC, Intel Xeon).", "r²SCAN+rVV10 relaxations of a coverage's candidates in our DFT code, with other functionals' single points (80 atoms): 2,956 s on 16 vCPUs (Intel Xeon).", "r²SCAN+rVV10 relaxations of the surfaces that products leave behind, in our DFT code, with other functionals' single points, 2 runs (78 atoms): 1,432 to 7,005 s each on 32 vCPUs (AMD EPYC, AMD EPYC 9755)."]}